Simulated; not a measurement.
{"formula": "K2FePuO6", "space_group": "Fm-3m", "property": "magnetic ordering temperature, exchange couplings and magnons", "method": {"name": "r²SCAN linear response, with a classical Monte Carlo", "program": "The DFT code and UppASD 6.0.2", "known_error": "On insulators it came within a fifth of the measured ordering temperature for 10 of 16 in our first test, but within a quarter for only 3 of 11 in a second, where it gave 0.5 to 5 times the measured one."}, "notes": ["The spins are turned slightly, with all the electrons free to relax, and the energy is mapped on E = −Σ J e·e over pairs of unit vectors, so a positive J favours parallel spins.", "The response is on a k-mesh of 125 points, with 112 empty bands and a smearing of 0.05 eV.", "The response leaves out the U with which the crystal was relaxed.", "The Curie–Weiss temperature is much rougher than an ordering temperature, and can have the wrong sign where couplings compete.", "For Cr, Mn, Fe and Ni, r²SCAN's couplings are about 1.1 to 1.7 times too strong (judging by Alaei et al., arXiv:2504.15764). Classical spins order too low, which partly hides that in the temperature.", "The remaining notes are on the crystal's structure and ground state.", "In our tests on oxides, the gap in r²SCAN with a U missed measured ones by 0.5 eV on average, and was about as often too wide as too narrow.", "With spin–orbit coupling a gap in r²SCAN+U is usually too narrow, so it needn't be nearer the real one than the gap without.", "r²SCAN+U can choose the wrong magnetic order, or give one to a crystal that really has none."], "caution": "The crystal's structure or ground state is in some doubt; see the notes after the results.", "structure": {"cell": {"a": 8.064}, "sites": [["K", "8c", 0.25, 0.25, 0.25], ["Fe", "4a", 0, 0, 0], ["Pu", "4b", 0.5, 0.5, 0.5], ["O", "24e", 0.2501, 0, 0]], "relaxed_in": "r²SCAN+U (U = 2.5 eV on Fe and 1 eV on Pu)", "starting_structure": "a calculated one from the Alexandria database"}, "values": {"curie_temperature_K": null}, "ground_state": {"method": "r²SCAN+U", "program": "dft", "energy_above_hull_meV_per_atom": 33, "magnetic_order": "ferromagnetic"}, "notes_on_the_results": {"notes": ["Because of the f moments of Pu, none of the figures below is given as a value.", "In this calculation it is an insulator. Its spins are Fe 4.69 and Pu 1.30 μB, with what they induce around them. Spin–orbit coupling is left out, and the functional describes the f moments of Pu badly, so what follows may be far from the truth.", "The chief couplings in meV, each with the first atom's number of such neighbours: Fe–Pu +32.9 (6 at 4.03 Å); Fe–Fe −4.3 (12 at 5.70 Å), +3.1 (6 at 8.06 Å).", "All of one atom's couplings add up to: Fe +162, Pu +209 meV. The model fades them out between 7 and 14 Å, and each sum is of the faded ones, though the chief couplings are given whole.", "In the model this order is stable against every small turn, so no spiral, canting or other order lies lower.", "In a classical Monte Carlo (UppASD) it orders at 521 K, against 723 K in mean field. The Curie–Weiss temperature is +272 K for these classical spins.", "Magnons, by UppASD's linear spin-wave theory without anisotropy: their band is 384 meV wide, and the stiffness D of ħω = Dq² is 365 meV Å². That is an exchange stiffness A of 6.7 pJ/m.", "With the same couplings, quantum spins that all had one S would have mean-field and Curie–Weiss temperatures (S + 1)/S times as large as these classical ones. But the model's moments differ in size, and if the real spins do too, no such factor holds.", "The remaining notes are on the crystal's structure and ground state.", "The ground state's moments on plutonium are the spins alone, without the orbital moments that spin–orbit coupling brings. The real moments on plutonium, and their order, may be quite different, or they may vanish."]}, "run_times": {"this_property": ["r²SCAN single point (10 atoms, 5×5×5 k-mesh, spin-polarised, light settings): 13 s on 4 vCPUs (Intel Xeon).", "r²SCAN single point with exchange couplings (10 atoms, 5×5×5 k-mesh, spin-polarised): 3.3 min on 4 vCPUs (Intel Xeon).", "UppASD, classical Heisenberg Monte Carlo temperature scan with the model's ground state and spin waves (2 spins and 178 couplings per cell, supercells of some thousands of spins): 33 s on 16 vCPUs (AMD EPYC).", "Together these used 23 vCPU-minutes."]}}